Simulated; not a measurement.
{"formula": "Y4HfIn5", "space_group": "P4/mmm", "property": "orbital make-up of the electronic states", "method": {"name": "r²SCAN, with Löwdin's projections of the states", "program": "our DFT code", "known_error": "In our tests on 61 crystals, our DFT code and VASP agreed within 0.05 eV on a centre and 1 point on a share nine times in ten, but another choice of orbitals often changes a share by 10 to 60% of itself, and typically moves a centre by 0.1 eV, or by 0.3 for an early metal's d and 0.7 for a metal's p."}, "notes": ["Our DFT code projects the states on free atoms' orbitals, made orthogonal by Löwdin's method, and our own script averages over energy, so counts and shares are approximate.", "A shell's centre is the mean energy of the middle 80% of its filled states, over all its element's atoms, and its marks are the means around their 10% and 90% points. Its count includes its share of the bonds, so a formally empty shell has one too.", "Energies are from the Fermi level, and states are counted down to −17 eV. A shell may have gaps between its marks, so its centre is a mean and needn't be a level. Weight in a distant band can pull a mark far out, and the centre too.", "Densities of states are of both spins, and are converged to about 5%, except beside narrow peaks and in dips. Those at the Fermi level are averaged over about 0.1 eV, so beside a steep edge they take in its tail.", "The rest of the states lies in shells that aren't named, such as most elements' outer s, or in no orbital, as between the atoms. Most metals' empty p shells aren't projected on, so their neighbours' counts and shares take in part of that weight.", "The d shell of Y is wide enough to take in part of the neighbours' states, so its weight in the filled states and at the Fermi level can be too high.", "These states are calculated without spin–orbit coupling, which would split Hf 5d and In 5p.", "The remaining notes are on the crystal's structure and ground state.", "r²SCAN can give a metal moments that are too large, or that the real one lacks, and can choose the wrong order."], "caution": "The crystal's structure or ground state is in some doubt; see the notes after the results.", "structure": {"cell": {"a": 3.769, "c": 17.936}, "sites": [["Y", "2g", 0, 0, 0.188], ["Y", "2g", 0, 0, 0.3958], ["Hf", "1a", 0, 0, 0], ["In", "1d", 0.5, 0.5, 0.5], ["In", "2h", 0.5, 0.5, 0.0857], ["In", "2h", 0.5, 0.5, 0.2925]], "relaxed_in": "r²SCAN", "starting_structure": "a calculated one from the Alexandria database"}, "values": {"filled_shells": {"Y 4d": {"electrons_per_atom": 2.1, "centre_eV": -2.06, "lower_mark_eV": -5.7, "upper_mark_eV": -0.3}, "Hf 5d": {"electrons_per_atom": 3.1, "centre_eV": -1.88, "lower_mark_eV": -5.6, "upper_mark_eV": -0.3}, "In 5s": {"electrons_per_atom": 1.1, "centre_eV": -6.03, "lower_mark_eV": -7.7, "upper_mark_eV": -3.2}, "In 5p": {"electrons_per_atom": 2.2, "centre_eV": -2.47, "lower_mark_eV": -5.8, "upper_mark_eV": -0.8}}, "states_at_the_fermi_level_per_eV_per_atom": 0.44, "mean_states_per_eV_per_atom_in_ranges_from_the_fermi_level": {"−1.5 to 0 eV": 0.57, "−0.3 to 0 eV": 0.48, "0 to 0.3 eV": 0.56, "0 to 1.5 eV": 0.96}, "shares_at_the_fermi_level_percent": {"Y 4d": 49, "In 5p": 21, "Hf 5d": 17, "In 5s": 6, "the rest": 7}, "states_at_the_fermi_level_per_eV_per_atom_of_its_element": {"Y 4d": 0.54, "Hf 5d": 0.77, "In 5s": 0.055, "In 5p": 0.18}}, "ground_state": {"method": "r²SCAN", "program": "our DFT code", "energy_above_hull_meV_per_atom": 77, "magnetic_order": "antiferromagnetic", "kind_of_order_is_decided_in_this_method": false}, "notes_on_the_results": {"notes": ["Within 1.5 eV of the Fermi level the density of states, per eV and atom and averaged over about 0.1 eV, is highest (1.46) at +0.80 eV. Within 1.5 eV of the Fermi level it is lowest (0.44) at −0.05 eV.", "The remaining notes are on the crystal's structure and ground state.", "Started from a learned potential's guess instead, DFT relaxes the crystal into another form, with space group P4/mmm and 25.13 Å³ per atom, which is 24 meV per atom lower, and which the energy above the hull doesn't count.", "The magnetic order is undecided, since the lowest states are too close to rank with confidence."]}, "run_times": {"this_property": ["Our DFT code, r²SCAN single point with density of states (20 atoms, 300 k-points, 867-point k-mesh for the density of states, spin-polarised): 2.0 min on 16 vCPUs (AMD EPYC)."]}}